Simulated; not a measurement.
{"material": "amorphous SiO₂/largely crystalline HfO₂ with an oxide layer of 50% Dy and 50% Sm", "family": "dipole layers between amorphous silica and largely crystalline hafnia", "design": {"dopant": "Dy", "codopant": "Sm", "share": 50}, "added_cations_1e14_per_cm2": {"Dy": 3.63, "Sm": 3.63}, "method": "Learned potentials made this structure. NEP89 quenched the two films, and PET-MAD relaxed them, and then, with every mass set to 25 u, melted the middle of the stack at 5000 K, held it at 3200 K for 4.5 ps, cooled it to 1400 K in 9 ps and then to 100 K, and relaxed it. r²SCAN in our DFT code at 500 eV (PAW, Γ point, dipole correction) then relaxed it for up to 12 steps, towards 0.12 eV/Å. Atoms tagged 0 stayed where the potentials put them, and those tagged 2 moved as one body. The undoped stacks' and crystalline oxides' values were calculated beforehand in our DFT code, with the same PAW files. A threshold shift is the vacuum step of a blank, which is the same stack with a layer of HfO₂, less this stack's. The learned potential is poor for open 4f shells, so it melted Y in place of Dy, and only the DFT relaxation tells the two apart. There Dy is trivalent, with its 4f electrons held in the core, so their levels are left out of the gap. The learned potential is poor for open 4f shells, so it melted Y in place of Sm, and only the DFT relaxation tells the two apart. There Sm is trivalent, with its 4f electrons held in the core, so their levels are left out of the gap.", "check_against_measurements": "This method missed its check: for six elements, differences between mean shifts were 0.32 V off, where 0.25 was allowed and predicting no change gives 0.44. That supports a large change's direction, and not its size. The other quantities are unchecked. Measured with Dy alone, in other stacks: about −0.25 V from a 1 nm cap, of which an unknown share reached the interface (Van Elshocht et al., Journal of Vacuum Science and Technology B 27, 209, 2009). No measured shift was compared for Sm.", "limits": "There is no silicon channel, gate metal or fixed charge, and the layer was put at the interface by hand. The potentials have no explicit long-range electrostatics. PET-MAD's energies favour large dipoles more than r²SCAN's do, so it probably exaggerates differences between layers. The slab's free faces can set its gap. The melt's height is fixed by an assumed volume for each oxide, which the added thickness mostly repeats.", "note": "This is one small glass. Its step scatters from glass to glass by 0.6 to 1.2 V, depending on the layer, so only the mean of many is a prediction. A state's shares are as our DFT code divides it among the atoms, and another division would give other shares.", "caution": "Some of these results are doubtful; see the notes after them.", "zero_of_the_shifts": "The blank only adds HfO₂ to HfO₂, which should shift nothing, yet its vacuum step lies 0.26 ± 0.05 V from that of the stack with no layer, for an unknown cause. So the zero of these shifts is unsure by about that much, and those from the blank were mostly more negative than the measured ones.", "threshold_shift_of_all_cells_V": {"mean": -0.524, "standard_error": 0.077, "cells": 128, "mean_from_the_stack_with_no_layer": -0.259}, "r2SCAN": {"vacuum_step_hafnia_less_silica_eV": -0.664, "slab_gap_eV": 4.3, "highest_filled_state_shares": {"O": 0.96, "Si": 0.0, "Hf": 0.04, "Dy": 0.0, "Sm": 0.0}, "lowest_empty_state_shares": {"O": 0.43, "Si": 0.0, "Hf": 0.54, "Dy": 0.03, "Sm": 0.0}, "threshold_shift_V": -0.362, "largest_force_left_eV_per_angstrom": 0.12, "dopants": {"Dy": {"effective_coordination_number": 5.36, "oxygen_bond_angstrom": 2.27, "share_of_its_oxygens_on_Si": 0.22, "share_of_its_oxygens_on_Hf": 0.78}, "Sm": {"effective_coordination_number": 5.75, "oxygen_bond_angstrom": 2.366, "share_of_its_oxygens_on_Si": 0.43, "share_of_its_oxygens_on_Hf": 0.67}}, "Si_O_Si_bridges": 42, "oxygens_on_one_Si": 12, "O_O_bonds": 0}, "structure_from_the_learned_potentials": {"cell_angstrom": [10.5, 10.5, 29.0], "elements": "O Si O Si O O O O O O Si O Si O O O O Si O Si O O O Si O O Si O O O O Si Si Si O O Si O Si O O O O O O O Si Si Si O Si O Si Si O Si O O O O Si O Si Si O O O O O O Si O O Hf O O O O O O O Hf O O Hf O O Hf Hf Hf Hf O O O O O Hf O O O O O Hf O Hf Hf Hf O Hf O Hf Hf O O O Hf O Hf Hf O O O O Hf O O O O O O Hf O O Hf O O Hf O O Hf Hf O O O O O Dy O Dy O O O Sm Sm Sm O O O Sm Dy O O O Dy", "tags": "10001100010110110101101110011001111100011100111000100111100001000000010011211212221112221112221121211221212112211211211221221222211222112112221111111111111111111111", "positions_angstrom": [[10.345, 5.781, 10.307], [8.499, 0.38, 6.472], [6.005, 5.307, 8.064], [9.253, 5.872, 7.007], [8.444, 2.57, 12.038], [7.013, 3.828, 9.984], [2.183, 1.842, 8.253], [8.112, 10.235, 7.915], [0.698, 2.908, 6.332], [6.372, 8.954, 9.525], [9.8, 2.844, 7.18], [9.217, 6.596, 13.366], [0.992, 1.896, 9.391], [5.594, 0.103, 7.446], [2.495, 5.706, 10.257], [0.152, 2.18, 15.258], [1.512, 9.627, 7.921], [5.946, 0.898, 11.333], [10.091, 1.973, 8.516], [9.485, 7.095, 9.84], [4.418, 4.14, 9.811], [7.318, 10.379, 5.46], [6.48, 0.997, 9.783], [4.045, 5.452, 10.701], [4.6, 0.14, 11.578], [7.854, 5.862, 6.175], [1.434, 7.113, 6.158], [0.998, 0.504, 10.259], [2.47, 8.64, 9.917], [1.994, 0.681, 5.892], [9.397, 4.352, 7.546], [1.175, 9.402, 10.667], [10.346, 3.778, 15.545], [1.151, 4.895, 10.777], [1.472, 9.29, 12.259], [6.32, 7.999, 12.25], [5.011, 2.874, 6.257], [5.503, 6.865, 5.957], [4.252, 7.87, 5.965], [7.206, 0.205, 12.19], [4.111, 5.054, 12.266], [1.112, 3.318, 10.245], [9.069, 6.907, 8.271], [4.816, 9.271, 5.249], [10.321, 8.46, 10.291], [5.154, 6.66, 10.397], [7.164, 3.468, 11.56], [2.5, 8.381, 8.313], [2.096, 2.129, 6.648], [8.59, 2.023, 6.45], [6.422, 7.729, 10.628], [5.71, 4.23, 5.676], [5.738, 3.947, 8.94], [8.261, 5.324, 13.78], [7.339, 4.803, 12.478], [8.269, 1.235, 12.95], [8.014, 7.208, 10.577], [1.685, 7.072, 7.777], [0.053, 6.23, 6.039], [9.991, 10.393, 6.166], [1.025, 9.971, 6.391], [5.909, 2.46, 11.895], [6.66, 10.376, 8.628], [6.28, 5.552, 6.463], [3.852, 8.416, 7.432], [5.303, 1.534, 5.375], [3.381, 3.003, 6.223], [5.571, 2.79, 7.802], [1.128, 8.597, 5.563], [1.26, 4.942, 12.394], [5.718, 0.02, 5.823], [2.946, 6.941, 5.472], [8.801, 10.25, 17.038], [7.055, 0.014, 15.879], [6.304, 9.16, 21.931], [7.485, 8.691, 15.196], [0.649, 9.173, 18.067], [6.301, 3.914, 21.933], [1.127, 4.626, 15.009], [8.054, 3.587, 23.743], [8.053, 8.839, 23.744], [4.551, 5.028, 22.226], [9.959, 4.098, 17.113], [1.21, 0.026, 20.154], [2.828, 5.763, 19.391], [9.802, 9.162, 21.928], [1.06, 1.145, 23.691], [8.052, 10.276, 22.218], [6.931, 6.849, 16.609], [4.071, 4.332, 16.759], [6.335, 4.014, 19.341], [9.805, 1.187, 21.737], [4.554, 1.145, 23.69], [2.8, 3.915, 21.933], [3.235, 7.732, 19.496], [0.192, 2.393, 19.277], [4.554, 10.275, 22.219], [2.303, 10.319, 15.202], [1.05, 3.585, 23.751], [8.111, 4.837, 19.977], [5.813, 0.582, 17.424], [6.303, 6.438, 21.741], [2.802, 7.691, 23.323], [7.553, 2.44, 18.979], [2.802, 2.438, 23.318], [0.706, 0.603, 14.187], [9.803, 2.441, 23.319], [3.675, 2.572, 15.854], [9.857, 4.114, 19.09], [1.048, 8.838, 23.745], [1.052, 5.026, 22.226], [10.017, 8.557, 16.498], [4.993, 2.538, 19.671], [2.805, 1.192, 21.731], [7.846, 10.334, 20.054], [2.462, 9.503, 18.94], [4.548, 3.585, 23.747], [6.201, 0.909, 19.439], [3.836, 0.607, 16.372], [9.806, 3.91, 21.932], [8.045, 1.148, 23.688], [0.977, 5.045, 19.957], [1.059, 6.398, 23.695], [1.051, 10.278, 22.218], [7.758, 1.275, 14.489], [2.807, 6.441, 21.739], [2.801, 9.166, 21.936], [9.802, 6.437, 21.741], [8.054, 6.397, 23.696], [6.487, 7.665, 18.306], [3.217, 7.619, 16.049], [6.301, 1.188, 21.732], [4.554, 8.835, 23.744], [6.303, 7.689, 23.323], [3.19, 7.724, 13.934], [3.869, 5.105, 14.94], [9.803, 7.694, 23.32], [2.16, 1.52, 13.218], [4.675, 10.045, 20.055], [6.3, 2.44, 23.316], [8.054, 5.027, 22.223], [4.553, 6.395, 23.7], [8.906, 7.009, 16.86], [5.189, 7.335, 15.716], [2.97, 3.917, 18.431], [3.541, 9.155, 17.204], [3.484, 9.953, 13.236], [10.239, 9.075, 14.54], [5.434, 7.842, 20.02], [5.967, 4.78, 17.469], [2.896, 0.877, 18.198], [5.112, 10.449, 14.93], [9.731, 0.393, 19.106], [0.983, 6.849, 13.814], [5.146, 6.472, 13.658], [4.697, 5.357, 20.082], [3.217, 6.134, 17.417], [7.055, 5.838, 14.72], [8.395, 8.707, 13.194], [2.459, 2.237, 19.743], [9.615, 0.37, 12.865], [1.194, 7.393, 15.886], [9.085, 4.183, 14.554], [2.679, 3.664, 13.696]]}, "structure_after_r2SCAN": {"cell_angstrom": [10.5, 10.5, 29.0], "elements": "O Si O Si O O O O O O Si O Si O O O O Si O Si O O O Si O O Si O O O O Si Si Si O O Si O Si O O O O O O O Si Si Si O Si O Si Si O Si O O O O Si O Si Si O O O O O O Si O O Hf O O O O O O O Hf O O Hf O O Hf Hf Hf Hf O O O O O Hf O O O O O Hf O Hf Hf Hf O Hf O Hf Hf O O O Hf O Hf Hf O O O O Hf O O O O O O Hf O O Hf O O Hf O O Hf Hf O O O O O Dy O Dy O O O Sm Sm Sm O O O Sm Dy O O O Dy", "tags": "10001100010110110101101110011001111100011100111000100111100001000000010011211212221112221112221121211221212112211211211221221222211222112112221111111111111111111111", "positions_angstrom": [[10.307, 5.776, 10.278], [8.499, 0.38, 6.472], [6.005, 5.307, 8.064], [9.253, 5.872, 7.007], [8.451, 2.64, 11.934], [7.024, 3.862, 9.939], [2.183, 1.842, 8.253], [8.112, 10.235, 7.915], [0.698, 2.908, 6.332], [6.332, 8.946, 9.447], [9.8, 2.844, 7.18], [9.201, 6.592, 13.251], [0.988, 1.893, 9.376], [5.594, 0.103, 7.446], [2.455, 5.701, 10.169], [0.178, 2.185, 15.093], [1.512, 9.627, 7.921], [5.945, 0.965, 11.252], [10.091, 1.973, 8.516], [9.455, 7.093, 9.837], [4.388, 4.118, 9.755], [7.318, 10.379, 5.46], [6.538, 1.04, 9.728], [3.991, 5.419, 10.641], [4.591, 0.201, 11.378], [7.854, 5.862, 6.175], [1.434, 7.113, 6.158], [0.985, 0.496, 10.225], [2.448, 8.629, 9.917], [1.994, 0.681, 5.892], [9.397, 4.352, 7.546], [1.148, 9.407, 10.642], [10.318, 3.775, 15.383], [1.12, 4.886, 10.72], [1.432, 9.312, 12.228], [6.245, 8.138, 12.13], [5.011, 2.874, 6.257], [5.503, 6.865, 5.957], [4.252, 7.87, 5.965], [7.206, 0.286, 12.1], [4.029, 4.98, 12.183], [1.094, 3.32, 10.196], [9.069, 6.907, 8.271], [4.816, 9.271, 5.249], [10.284, 8.459, 10.3], [5.119, 6.636, 10.39], [7.151, 3.516, 11.513], [2.5, 8.381, 8.313], [2.096, 2.129, 6.648], [8.59, 2.023, 6.45], [6.369, 7.746, 10.559], [5.71, 4.23, 5.676], [5.738, 3.947, 8.94], [8.256, 5.339, 13.692], [7.277, 4.863, 12.409], [8.296, 1.304, 12.84], [7.978, 7.241, 10.556], [1.685, 7.072, 7.777], [0.053, 6.23, 6.039], [9.991, 10.393, 6.166], [1.025, 9.971, 6.391], [5.894, 2.515, 11.835], [6.66, 10.376, 8.628], [6.28, 5.552, 6.463], [3.852, 8.416, 7.432], [5.303, 1.534, 5.375], [3.381, 3.003, 6.223], [5.571, 2.79, 7.802], [1.128, 8.597, 5.563], [1.233, 4.912, 12.32], [5.718, 0.02, 5.823], [2.946, 6.941, 5.472], [8.744, 10.306, 16.825], [7.023, 0.051, 15.696], [6.152, 9.37, 21.676], [7.452, 8.728, 15.021], [0.621, 9.316, 17.869], [6.149, 4.124, 21.678], [1.1, 4.644, 14.922], [7.902, 3.798, 23.489], [7.902, 9.049, 23.489], [4.4, 5.238, 21.971], [9.835, 4.131, 16.904], [1.126, 0.254, 19.915], [2.692, 5.964, 19.157], [9.65, 9.372, 21.673], [0.908, 1.355, 23.436], [7.9, 10.487, 21.963], [6.904, 6.913, 16.496], [3.99, 4.489, 16.598], [6.213, 4.192, 19.162], [9.654, 1.397, 21.482], [4.402, 1.355, 23.436], [2.648, 4.125, 21.678], [3.12, 7.917, 19.284], [0.105, 2.649, 19.118], [4.402, 10.486, 21.964], [2.333, 10.306, 15.066], [0.899, 3.796, 23.496], [7.973, 5.044, 19.751], [5.773, 0.723, 17.198], [6.151, 6.648, 21.486], [2.65, 7.902, 23.068], [7.434, 2.613, 18.793], [2.65, 2.649, 23.063], [0.737, 0.592, 14.032], [9.651, 2.651, 23.064], [3.666, 2.7, 15.66], [9.734, 4.333, 18.877], [0.896, 9.049, 23.49], [0.901, 5.236, 21.971], [10.008, 8.614, 16.364], [4.844, 2.725, 19.393], [2.653, 1.402, 21.476], [7.668, 10.496, 19.829], [2.412, 9.704, 18.751], [4.396, 3.796, 23.492], [6.073, 1.101, 19.207], [3.834, 0.742, 16.188], [9.654, 4.121, 21.677], [7.894, 1.359, 23.433], [0.814, 5.313, 19.706], [0.907, 6.608, 23.44], [0.899, 10.488, 21.963], [7.783, 1.336, 14.37], [2.655, 6.652, 21.484], [2.649, 9.376, 21.681], [9.65, 6.647, 21.486], [7.902, 6.607, 23.442], [6.434, 7.854, 18.117], [3.244, 7.834, 15.894], [6.149, 1.398, 21.477], [4.402, 9.045, 23.489], [6.152, 7.899, 23.068], [3.235, 7.846, 13.775], [3.747, 5.233, 14.799], [9.651, 7.904, 23.065], [2.205, 1.499, 13.08], [4.514, 10.244, 19.808], [6.149, 2.65, 23.061], [7.903, 5.237, 21.969], [4.401, 6.605, 23.446], [8.885, 7.084, 16.773], [5.183, 7.426, 15.572], [2.786, 4.122, 18.187], [3.623, 9.322, 17.099], [3.539, 10.019, 13.093], [10.242, 9.13, 14.415], [5.308, 8.035, 19.786], [5.896, 4.948, 17.289], [2.784, 1.065, 17.924], [5.092, 10.539, 14.715], [9.608, 0.6, 18.879], [1.029, 6.907, 13.678], [5.16, 6.503, 13.495], [4.565, 5.544, 19.839], [3.247, 6.331, 17.24], [7.082, 5.836, 14.673], [8.422, 8.759, 12.978], [2.33, 2.418, 19.481], [9.641, 0.449, 12.708], [1.219, 7.49, 15.791], [9.082, 4.137, 14.348], [2.641, 3.666, 13.627]]}, "notes_on_the_results": {"known_limit": "Where our DFT code holds a lanthanide's 4f shell in the core, it uses pslibrary's PAW files with an added f projector. That projector was set by agreement with VASP, so a repeat in VASP isn't wholly independent. "}, "run_times": ["melt and quench of 2 cells with the learned potential PET-MAD, 64 runs (164 atoms): 3,714 to 6,602 s each on 4 vCPUs (AMD EPYC).", "r²SCAN relaxation in our DFT code, 128 runs (164 atoms): 125 to 1,239 s each on 16 vCPUs (AMD EPYC, Intel Xeon).", "HSE06 single point in our DFT code, 4 runs (164 atoms): 522 to 854 s each on 16 vCPUs (AMD EPYC, Intel Xeon)."]}